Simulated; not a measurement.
{"formula": "CoGaV3Se8", "space_group": "R3m", "property": "piezoelectric response", "method": {"name": "r²SCAN, from the Berry phases and stresses of strained cells, the Born charges and the vibrations at Γ, at 0 K, with those charges from Berry phases, and with the electronic permittivity in PBEsol+U (U = 3.32 eV on Co and 2.4 eV on V), in its magnetic order", "program": "dft", "known_error": "In our tests of r²SCAN on three crystals like wurtzite, d₃₃ was 2 to 20% from the measured one, and a soft crystal's coefficients, or those whose electrons' and atoms' parts largely cancel, can be much further off; none of those tests was on a magnet."}, "notes": ["The coefficients are the independent ones of one domain, in Voigt's notation, with x along a and y in the plane of a and b. e is for a held strain, and d for a free crystal. Both change sign in the inverted crystal.", "The remaining notes are on the crystal's structure and ground state.", "r²SCAN's large moments can open a gap in a chalcogenide or pnictide of Fe, Co or Ni that is really a metal, as FeSe is, though a real gap may also be over twice as wide.", "r²SCAN can choose the wrong magnetic order, or give one to a crystal that really has none."], "structure": {"cell": {"a": 7.258, "c": 17.55}, "sites": [["Co", "3a", 0, 0, 0], ["Ga", "3a", 0, 0, 0.4107], ["V", "9b", 0.1431, 0.8569, 0.8694], ["Se", "3a", 0, 0, 0.2708], ["Se", "3a", 0, 0, 0.7756], ["Se", "9b", 0.1492, 0.8508, 0.1143], ["Se", "9b", 0.1597, 0.8403, 0.6103]], "relaxed_in": "r²SCAN", "starting_structure": "a calculated one, made by putting other elements into a structure from the Materials Project or the Crystallography Open Database and relaxing it with the learned potential PET-OMat"}, "values": {"largest_longitudinal_e_C_per_m2": 0.11, "largest_longitudinal_d_pC_per_N": 1.3, "largest_shear_d_pC_per_N": 2.9, "size_of_hydrostatic_d_pC_per_N": 0.8, "largest_longitudinal_g_mV_m_per_N": 7.6, "largest_thickness_coupling_k2_percent": 0.1, "largest_shear_thickness_coupling_k2_percent": 0.1, "largest_clamped_film_e31f_C_per_m2": 0.12, "largest_harvesting_figure_GPa": 0.08, "e_C_per_m2": {"e15": -0.07, "e22": -0.02, "e31": 0.01, "e33": 0.11}, "d_pC_per_N": {"d15": -2.7, "d22": -0.5, "d31": -0.1, "d33": 1.0}, "elastic_constants_GPa": {"C11": 127, "C12": 36.1, "C13": 26.0, "C33": 119, "C44": 29.7, "C14": 8.3}}, "ground_state": {"method": "r²SCAN", "program": "dft", "energy_above_hull_meV_per_atom": 0, "magnetic_order": "antiferromagnetic"}, "notes_on_the_results": {"notes": ["Perturbation theory here doesn't take r²SCAN with spin, so the electronic permittivity, on which k² and g rest in part, is PBEsol+U's. HSE06 gave no electronic permittivity. The electrons, or their response, did not reach self-consistency. So PBEsol stood in for HSE06, with a U of 3.32 eV on Co and 2.4 eV on V. In our tests PBEsol+U's value was 8 to 34% above HSE06's in seven magnets, and 81% in one with a narrow gap, so it doesn't compare well with another crystal's in HSE06.", "The longitudinal e is largest in size along c, at +0.11 C/m². Of that, +0.26 comes from the electrons with the atoms held, and −0.15 from the atoms' shifts.", "A plate's most nearly longitudinal thickness vibration has a coupling k² of up to 0.1%, with the plate's normal along c. Along it, the static permittivity with the cell held is 19.7, and the stiffness against stretching is 119 GPa. A shear thickness vibration's k² is up to 0.1%, with the normal along a. Its motion is along (x, y, z) = (0.00, −0.40, 0.92), with an e of 0.08 C/m² in size and a stiffness at zero field of 26.1 GPa. The static permittivity along that normal is 19.2.", "In a film that its substrate holds in the plane, the transverse coefficient e₃₁,f, which is the charge on its faces for a stretch in the plane, is up to 0.12 C/m² in size, with the film's normal along (x, y, z) = (0.87, 0.00, 0.50). With that normal, e₃₁,f is +0.12 C/m² for a stretch along (x, y, z) = (−0.49, −0.08, 0.87), against +0.02 for one across that. Of the +0.12, +0.14 comes from the electrons with the atoms held, and −0.02 from the atoms' shifts. The harvesting figure e₃₁,f²/ε is up to 0.08 GPa, with the normal along (x, y, z) = (0.87, 0.00, 0.49), where the film's relative permittivity is 19.4.", "In size, the largest longitudinal d is 1.3 pC/N, along (x, y, z) = (0.00, 0.90, 0.44). The largest voltage coefficient g of a plate with electrodes on its faces, which is d over the free crystal's permittivity, both along its normal, is 7.6 mV m/N, along (x, y, z) = (0.00, 0.90, 0.43). The largest shear coefficient of any cut is 2.9 pC/N in size, with the field along a, and the shear in a plane that contains the field. The hydrostatic coefficient, which is the polarisation that an equal pressure on all sides gives, is 0.8 pC/N in size. For a field along the polar axis, in whichever sense gives the larger result, the least of the three principal strain coefficients is −0.1 pC/N. That is no further from zero than its error of 0.8 pC/N, so its sign isn't settled.", "For comparison, the crystal was relaxed again and calculated wholly in PBEsol, with a U of 3.32 eV on Co and 2.4 eV on V. Its volume there is 2.7% smaller. Its gap on the k-mesh is then 0.46 eV. That gives a largest longitudinal e of 0.12 C/m² and d of 1.3 pC/N. That relaxation, and any run in PBEsol with phonons or Berry phases, count in this record's times, but not in its values."]}, "run_times": {"this_property": ["r²SCAN finite-difference Γ-point phonons with their ground state (26 atoms, 108 k-points, spin-polarised): 32 min on 16 vCPUs (AMD EPYC).", "r²SCAN single point with Berry-phase polarisation (26 atoms, 5×5×5 k-mesh, spin-polarised): 2.4 min on 4 vCPUs (AMD EPYC).", "r²SCAN single point with Berry-phase polarisation, 20 runs (26 atoms, spin-polarised): from 67 s (5×5×5 k-mesh) to 5.7 min (7×7×7 k-mesh) on 16 vCPUs, summing to 47 min.", "r²SCAN single point with Berry-phase polarisation, 5 runs (26 atoms, 5×5×5 k-mesh, spin-polarised): 7 to 9 s each on one H100 GPU, summing to 38 s.", "HSE06 single point (26 atoms, 25 k-points, spin-polarised): 2.1 min on 16 vCPUs (AMD EPYC).", "HSE06 DFPT permittivity and Born charges with their ground state, stopped by an error, 2 runs (26 atoms, 25 k-points, spin-polarised): 50 to 51 min each on 32 vCPUs (Intel Xeon).", "PBEsol+U single point, 5 runs (26 atoms, spin-polarised): from 27 s (25 k-points) to 2.3 min (108 k-points) on 4 vCPUs (Intel Xeon 6975P-C), summing to 6.3 min.", "PBEsol+U search for the lowest filling of the orbitals (26 atoms, 4 k-points, spin-polarised, light settings): 30 s on 4 vCPUs (Intel Xeon 6975P-C).", "PBEsol+U single point with band energies (26 atoms, 108 k-points, bands at 36 k-points, spin-polarised): 5 s on one H100 GPU.", "PBEsol+U single point with band energies, 3 runs (26 atoms, 108 k-points, spin-polarised): from 3.1 min (bands at 22 k-points) to 4.2 min (bands at 36 k-points) on 4 vCPUs (Intel Xeon), summing to 11 min.", "PBEsol+U DFPT permittivity and Born charges with their ground state (26 atoms, 108 k-points, further k-points of its own for the field's response, spin-polarised): 19 s on one H100 GPU.", "PBEsol+U relaxation (26 atoms, 32 k-points, spin-polarised, 6 steps): 2.2 min on 4 vCPUs (Intel Xeon 6975P-C).", "PBEsol+U DFPT Γ-point phonons, permittivity and Born charges with their ground state (26 atoms, 108 k-points, 256-point k-mesh for the density and further k-points of its own for the field's response, spin-polarised): 5.7 min on 32 vCPUs (AMD EPYC).", "PBEsol+U single point with Berry-phase polarisation, 5 runs (26 atoms, 7×7×7 k-mesh, spin-polarised): 2.0 to 9.7 min each on 16 vCPUs (Intel Xeon), summing to 29 min.", "Together these used 88 vCPU-hours and 62 s of an H100."]}}